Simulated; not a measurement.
{"material": "amorphous MgAl₂O₄", "defect": "interstitial Cl", "method": "These results are calculated by density functional theory, in the hybrid HSE06 unless a key names another functional. The film is modelled by 6 periodic cells, with no surface, which were chosen from 8 for a low energy and a wide gap. First the learned potential PET-MAD-S 1.6 quenched them from the melt at about 60 K/ps, with springs to keep hot anions from pairing. r²SCAN then aged each by keeping whichever of over 100 local disturbances lowered it, and r²SCAN+rVV10 relaxed it to zero stress. Plain r²SCAN then relaxed its atoms once more. Each site is a random hollow of a cell. The film only relaxes about the defect, and isn't melted or annealed with it, so an impurity that was there during growth may be bonded otherwise. The search can move the defect by a bond or more, and to another place at each charge. Our plane-wave PAW DFT code relaxed each charge at fixed volume and spin, first in r²SCAN (500 eV) from distorted starts and from the neighbouring charges' structures, and then in HSE06 (450 eV) from the best of those, at the k-point (¼, ¼, ¼), with Γ too for the band edges. Spin–orbit coupling and zero-point motion are left out. Charged cells have Kumagai and Oba's correction, and vertical levels that of Gake et al., both in our own code, with the film's dielectric constants from perturbation theory in r²SCAN, at Γ in one to three of its cells.", "known_error": "In our tests, mostly on vacancies, H and main-group guests in oxides and nitrides, a site's thermodynamic level in HSE06 moved by 0.05 eV in VASP at the same structures (root mean square), by 0.2 in a cell four times as large, and by 0.2 with 60% more starts, which moved a mean of six sites by 0.1. Most hardly moved, and a few by 1 eV or more. Those starts moved HSE06's vertical levels by 0.4 eV, and formation energies in both HSE06 and r²SCAN by 0.2, apart from two sites in Si₃N₄. Where we compared them, HSE06's gaps of such cells lay from about 1.5 eV under measured ones (SiO₂ and AlN) to about 1 over (Nb₂O₅), so whether a level near an edge is in a real film's gap isn't settled.", "check_against_measurements": "In HSE06, eleven vertical levels in amorphous oxides were 0.9 eV from measured absorption, photoemission and detrapping energies (root mean square), which misses our bar of 0.6, though an absorption also has the attraction that these leave out. The error in a change was 1.2 eV, against 2.1 for predicting none. HSE06's thermodynamic levels in two silicate glasses failed against redox potentials in melts: under 80% of pairs were in order, and changes were worse than predicting none. A melt compensates each charge and these cells don't, and the errors follow the defect's charge, by about 1 eV for each unit.", "definitions": "A level is the Fermi level at which two relaxed charges are equal in energy, whatever barrier lies between them. A vertical level keeps the atoms of its first charge, and has no attraction between electron and hole. Each method's edges are its own highest filled and lowest empty levels of the same cell with nothing added. They can be tail states, and they and the film's own traps can lie on the miscoordinated atoms that a fast quench leaves. U is the level at which a charge gains an electron less that at which it loses one. It is given only at sites where every carrier is on or beside the defect, so its mean needn't be the difference of the mean levels. A carrier counts as spread if under about half of it lies in a sphere of 15 atoms' volume. So small a cell can't hold a shallow, hydrogen-like state. A state with no unpaired electron is spin-restricted. Each method has its own state of each charge, which is the lowest that it found, except that one with a spread carrier has to be 0.7 eV lower to count, and one with a carrier trapped elsewhere 0.5 eV. Charges that weren't tried can be lower, as the film itself can trap further carriers. A bond is any contact within 0.45 Å of the covalent radii's sum that no third atom bridges at over 80°. Formation energies have the Fermi level at the method's own valence edge, and exchange atoms with Cl₂ molecules. They leave out what the glass itself gained, where undoing the defect shows a gain. An atom's spin or share is that in its Voronoi cell.", "charges_tried": ["+1", "0", "−1"], "site": "5 of 6", "place_angstrom": [5.1, 8.49, 2.28], "the_host_cells_atoms_by_number_of_bonds_in_r2scan": {"Al": {"4": 20, "5": 8, "6": 2}, "Mg": {"4": 2, "5": 10, "6": 3}, "O": {"2": 1, "3": 31, "4": 27, "5": 1}}, "structure_before_relaxing_made_from_the_r2scan_host": {"lattice_angstrom": [[10.273, 0.013, -0.194], [0.013, 10.474, -0.125], [-0.193, -0.126, 10.671]], "positions_angstrom": {"Al1": [0.0, 4.63, 5.77], "Al2": [-0.74, 8.29, 9.81], "Al3": [2.14, 2.19, 1.51], "Al4": [6.26, 0.18, 3.02], "Al5": [10.37, 5.87, 7.88], "Al6": [6.32, 7.61, 3.11], "Al7": [8.72, 0.2, 7.76], "Al8": [4.37, 4.16, 2.86], "Al9": [6.76, 8.3, 8.39], "Al10": [1.55, 3.83, 8.98], "Al11": [5.76, 2.62, 5.35], "Al12": [2.84, 1.79, 7.32], "Al13": [0.47, 4.34, 3.22], "Al14": [10.03, 9.59, 5.13], "Al15": [5.67, 7.75, 0.19], "Al16": [7.42, 4.69, 3.81], "Al17": [0.39, 2.0, 6.72], "Al18": [4.22, 7.07, 7.0], "Al19": [1.99, 5.23, 0.73], "Al20": [8.89, 7.08, 4.88], "Al21": [1.87, 9.85, 3.3], "Al22": [3.37, 7.09, 2.07], "Al23": [8.21, 9.26, 1.19], "Al24": [4.04, 2.25, 9.88], "Al25": [7.39, 5.6, 9.56], "Al26": [3.21, 9.49, 5.88], "Al27": [6.65, 3.67, 0.79], "Al28": [2.37, 7.4, 9.91], "Al29": [8.36, 1.2, 10.35], "Al30": [5.61, 0.79, 7.33], "Mg31": [6.28, 5.41, 6.61], "Mg32": [3.41, 10.07, 0.82], "Mg33": [1.05, 0.64, 9.88], "Mg34": [7.96, 3.09, 7.39], "Mg35": [3.9, 9.6, 8.66], "Mg36": [5.98, 0.21, 10.63], "Mg37": [9.9, 3.89, 0.16], "Mg38": [1.71, 7.2, 4.77], "Mg39": [6.58, 9.02, 5.76], "Mg40": [1.33, 8.95, 7.93], "Mg41": [2.93, 4.34, 5.94], "Mg42": [3.59, 1.8, 4.21], "Mg43": [4.37, 4.91, 9.1], "Mg44": [9.98, 1.05, 2.37], "Mg45": [0.39, 7.25, 2.09], "O46": [5.7, 1.5, 4.0], "O47": [10.15, 7.26, 3.76], "O48": [1.33, 4.84, 7.26], "O49": [9.46, 6.09, 6.3], "O50": [1.82, 7.02, 0.8], "O51": [4.99, 0.96, 9.04], "O52": [2.54, 5.44, 9.72], "O53": [7.84, 9.97, 10.31], "O54": [6.24, 9.16, 3.88], "O55": [4.87, 9.74, 6.64], "O56": [8.09, 7.31, 9.12], "O57": [8.47, 1.66, 8.68], "O58": [9.7, 8.46, 0.71], "O59": [0.56, 7.33, 8.94], "O60": [0.38, 5.21, 1.72], "O61": [7.21, 9.8, 7.57], "O62": [4.3, 3.75, 4.61], "O63": [-0.16, 4.63, 9.3], "O64": [9.19, 4.47, 3.9], "O65": [2.23, 8.13, 3.03], "O66": [3.18, 5.26, 2.06], "O67": [3.04, 1.4, 0.02], "O68": [9.75, 0.51, 6.35], "O69": [9.53, 3.25, 6.27], "O70": [-0.35, 9.75, 8.82], "O71": [7.2, 2.04, 0.5], "O72": [3.58, 2.65, 2.39], "O73": [1.2, 8.77, 5.97], "O74": [5.58, 8.85, 9.58], "O75": [4.86, 6.79, 2.92], "O76": [3.26, 3.12, 8.54], "O77": [2.59, 0.02, 7.49], "O78": [5.27, 10.39, 1.46], "O79": [1.7, 3.54, 0.2], "O80": [7.38, 6.5, 4.08], "O81": [0.81, 2.7, 2.74], "O82": [6.86, 1.73, 6.55], "O83": [6.26, 4.2, 2.49], "O84": [1.39, 5.01, 4.65], "O85": [1.92, 0.38, 2.01], "O86": [6.06, 7.38, 7.02], "O87": [0.24, 10.21, 3.8], "O88": [3.47, 7.71, 5.59], "O89": [10.11, 1.62, 0.37], "O90": [4.01, 7.94, 0.6], "O91": [4.95, 3.56, 10.54], "O92": [1.08, 2.06, 8.36], "O93": [7.18, 4.68, 8.12], "O94": [6.96, 7.98, 1.43], "O95": [2.16, 9.3, 9.86], "O96": [4.42, 1.91, 6.47], "O97": [6.82, 4.07, 5.32], "O98": [4.34, 5.33, 7.08], "O99": [3.04, -0.04, 4.55], "O100": [5.75, 6.18, 9.93], "O101": [3.27, 7.72, 8.31], "O102": [1.92, 2.39, 5.91], "O103": [8.03, 0.1, 2.45], "O104": [8.56, 8.67, 5.49], "O105": [8.01, 4.65, 0.22], "Cl106": [5.1, 8.49, 2.28]}}, "gap_in_hse06_ev": 5.15, "gap_in_r2scan_ev": 4.05, "levels": [{"charges": "+1/0", "above_valence_edge_in_hse06_ev": 1.74, "below_conduction_edge_in_hse06_ev": 3.41, "above_valence_edge_in_r2scan_ev": 0.59, "notes_on_hse06": ["Here a carrier lies mainly on the film's atoms beyond the defect's first neighbours at charge 0, in a trap that the film has anyway or that the defect made."]}, {"charges": "0/−1", "above_valence_edge_in_hse06_ev": 1.09, "below_conduction_edge_in_hse06_ev": 4.06, "above_valence_edge_in_r2scan_ev": 0.39, "notes_on_hse06": ["Here a carrier lies mainly on the film's atoms beyond the defect's first neighbours at charge 0, in a trap that the film has anyway or that the defect made."]}, {"charges": "+1/−1", "above_valence_edge_in_hse06_ev": 1.41, "below_conduction_edge_in_hse06_ev": 3.73, "above_valence_edge_in_r2scan_ev": 0.49}], "vertical_levels": [{"from_charge": "+1", "to_charge": "0", "above_valence_edge_in_hse06_ev": 5.6, "below_conduction_edge_in_hse06_ev": -0.46, "notes_on_hse06": ["Here it lies within the conduction band."]}], "states_in_hse06": [{"charge": "+1", "unpaired_electrons": 0, "carriers": "on or beside the defect", "lowest_of_the_charges_tried_at_fermi_levels": "below 1.41 eV", "formation_energy_in_hse06_ev": 0.47, "formation_energy_in_r2scan_ev": 1.19, "correction_included_in_hse06_ev": 0.41, "bonds_of_the_added_Cl": "O at 1.67, Mg at 2.47 Å", "new_bonds_between_anions": ["O78–Cl106 at 1.67 Å"], "other_minima": [{"uncorrected_energy_over_this_in_hse06_ev": 0.36, "unpaired_electrons": 0}], "unpaired_electrons_tried_in_either_method": [0, 2], "starts": {"HSE06": 2, "r²SCAN": 22}, "largest_force_ev_per_angstrom": 0.028, "relaxed_positions_of_atoms_that_moved_over_0.15_angstrom": {"Al4": [6.86, 0.3, 3.21], "Al6": [6.59, 7.71, 3.0], "Al15": [5.63, 7.74, 0.44], "Al22": [3.38, 7.19, 1.94], "Al23": [8.41, 9.31, 1.07], "Mg32": [2.95, 9.91, 0.71], "Mg42": [2.97, 2.04, 4.27], "O46": [6.33, 1.7, 3.98], "O54": [6.66, 9.2, 3.9], "O58": [9.87, 8.49, 0.61], "O66": [3.33, 5.34, 2.11], "O75": [5.12, 7.22, 2.28], "O78": [5.74, 10.42, 1.63], "O81": [0.98, 2.69, 2.9], "O85": [1.67, 0.36, 1.98], "O89": [10.12, 1.8, 0.38], "O90": [3.88, 8.13, 0.43], "O94": [7.23, 8.05, 1.36], "O95": [1.96, 9.28, 9.74], "O99": [2.9, 0.02, 4.53], "O103": [8.36, 0.17, 2.32], "O104": [8.63, 8.59, 5.61], "Cl106": [4.42, 10.31, 2.66]}}, {"charge": "0", "unpaired_electrons": 1, "carriers": "some trapped elsewhere in the film", "formation_energy_in_hse06_ev": 2.21, "formation_energy_in_r2scan_ev": 1.78, "bonds_of_the_added_Cl": "Al at 2.31, Mg at 2.35, Mg at 2.42 Å", "atoms_with_most_spin": [{"atom": "O94", "spin": 0.63, "from_the_added_atom_angstrom": 4.7, "bonds": "Al at 1.88, Al at 1.94, Mg at 2.11 Å"}, {"atom": "O47", "spin": 0.2, "from_the_added_atom_angstrom": 6.7, "bonds": "Al at 1.73, Mg at 1.97, Mg at 2.00 Å"}, {"atom": "O78", "spin": 0.16, "from_the_added_atom_angstrom": 3.0, "bonds": "Al at 1.75, Al at 1.76, Al at 1.92 Å"}], "unpaired_electrons_tried_in_either_method": [1], "starts": {"HSE06": 2, "r²SCAN": 22}, "largest_force_ev_per_angstrom": 0.028, "relaxed_positions_of_atoms_that_moved_over_0.15_angstrom": {"Al2": [-0.81, 8.46, 9.68], "Al3": [1.99, 2.14, 1.34], "Al4": [6.75, 0.19, 3.3], "Al6": [6.68, 7.66, 2.91], "Al7": [8.53, 0.37, 7.6], "Al8": [4.35, 4.01, 2.74], "Al11": [5.56, 2.64, 5.24], "Al15": [5.54, 7.7, 0.33], "Al22": [3.41, 7.15, 1.94], "Al23": [8.48, 9.21, 1.23], "Al28": [2.24, 7.38, 9.84], "Al29": [8.52, 1.21, 10.38], "Mg32": [2.99, 9.95, 0.64], "Mg33": [0.96, 0.65, 9.62], "Mg36": [6.18, 0.07, 10.46], "Mg42": [2.76, 2.05, 4.07], "Mg45": [0.16, 7.13, 1.98], "O46": [6.22, 1.56, 4.1], "O47": [10.25, 7.08, 3.78], "O53": [8.06, 9.98, 10.29], "O54": [6.4, 9.11, 3.87], "O57": [8.7, 1.74, 8.75], "O58": [9.96, 8.58, 0.54], "O61": [7.21, 9.67, 7.64], "O62": [4.17, 3.62, 4.5], "O65": [2.44, 8.16, 3.03], "O67": [2.91, 1.34, -0.09], "O70": [-0.4, 9.81, 8.58], "O72": [3.44, 2.64, 2.25], "O75": [5.2, 7.04, 2.17], "O78": [6.9, 8.44, 1.17], "O80": [7.24, 6.39, 4.25], "O81": [0.93, 2.64, 2.96], "O82": [7.14, 1.45, 6.8], "O89": [10.25, 1.71, 0.44], "O90": [3.82, 8.09, 0.41], "O94": [8.5, 7.69, 2.44], "O95": [1.97, 9.3, 9.7], "O96": [4.58, 1.96, 6.57], "O97": [6.71, 3.98, 5.4], "O99": [3.01, 0.11, 4.56], "O103": [8.26, 0.16, 2.41], "Cl106": [5.06, 10.75, 1.61]}}, {"charge": "−1", "unpaired_electrons": 0, "lowest_of_the_charges_tried_at_fermi_levels": "above 1.41 eV", "formation_energy_in_hse06_ev": 3.3, "formation_energy_in_r2scan_ev": 2.18, "correction_included_in_hse06_ev": -0.12, "bonds_of_the_added_Cl": "Al at 2.32, Mg at 2.35, Mg at 2.43 Å", "unpaired_electrons_tried_in_either_method": [0], "starts": {"HSE06": 1, "r²SCAN": 12}, "largest_force_ev_per_angstrom": 0.041, "relaxed_positions_of_atoms_that_moved_over_0.15_angstrom": {"Al1": [-0.15, 4.75, 5.69], "Al2": [-0.85, 8.47, 9.71], "Al3": [1.93, 2.13, 1.33], "Al4": [6.7, 0.19, 3.3], "Al6": [6.6, 7.71, 2.84], "Al7": [8.54, 0.37, 7.61], "Al8": [4.31, 4.02, 2.74], "Al11": [5.53, 2.65, 5.24], "Al15": [5.51, 7.71, 0.28], "Al16": [7.29, 4.64, 3.88], "Al20": [8.82, 7.23, 4.32], "Al22": [3.4, 7.16, 1.92], "Al23": [8.41, 9.11, 1.32], "Al28": [2.2, 7.37, 9.85], "Al29": [8.52, 1.17, 10.39], "Mg32": [2.99, 9.96, 0.64], "Mg33": [0.95, 0.66, 9.59], "Mg36": [6.18, -0.06, 10.56], "Mg38": [1.85, 7.28, 4.74], "Mg42": [2.68, 2.09, 4.07], "Mg45": [0.12, 7.1, 2.04], "O46": [6.22, 1.55, 4.15], "O47": [10.43, 6.92, 3.81], "O53": [8.09, 9.94, 10.28], "O57": [8.71, 1.74, 8.77], "O58": [9.88, 8.49, 0.58], "O61": [7.27, 9.62, 7.6], "O62": [4.14, 3.61, 4.5], "O65": [2.53, 8.21, 3.05], "O67": [2.89, 1.34, -0.09], "O70": [-0.4, 9.8, 8.58], "O72": [3.34, 2.68, 2.26], "O75": [5.2, 6.99, 2.08], "O78": [6.72, 8.64, 1.14], "O80": [7.15, 6.4, 4.21], "O81": [0.84, 2.59, 2.94], "O82": [7.15, 1.45, 6.85], "O84": [1.35, 4.75, 4.68], "O87": [0.31, 10.07, 3.78], "O89": [10.28, 1.65, 0.42], "O90": [3.8, 8.12, 0.4], "O94": [8.41, 7.75, 2.59], "O95": [1.94, 9.3, 9.71], "O96": [4.59, 1.98, 6.61], "O97": [6.69, 3.98, 5.39], "O99": [3.01, 0.15, 4.58], "O103": [8.23, 0.14, 2.43], "O104": [8.63, 8.68, 5.3], "Cl106": [5.0, 10.91, 1.63]}}]}